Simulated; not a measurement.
{"formula": "AuAlS2", "space_group": "P2/c", "property": "relaxed structure and formation energy", "method": {"name": "r²SCAN", "program": "our DFT code", "known_error": "On compounds other than oxides and halides in our tests, it missed measured formation enthalpies by 0.06 eV per atom and volumes by 1.6% on average. Its competing phases and elements may have used any of our builds. Put on one zero, their energies agreed within 0.13 meV per atom in nine of ten, but about one magnetic run in fifty ended in another state."}, "notes": ["A learned potential took the relaxation's first steps, and DFT finished it. No distortion of lower symmetry was looked for, except any that an order of spins or orbitals brings, so the crystal may be unstable against one.", "The values with spin–orbit coupling rest on a further run, with no atom moved. All the others leave it out. In our tests on six compounds, our DFT code and VASP differed by 0.01 eV per atom on average in the coupling's effect on the formation energy.", "The hull is built from a list of measured and predicted phases of these elements, in the same method. Most of those were relaxed by a learned potential and then loosely by DFT, which in a few left the potential's cell as it was.", "In our tests the cohesive energies of 22 transition metals missed by 0.4 eV per atom on average, and a compound carries its elements' errors in proportion.", "The formation energy is relative to fcc Au, fcc Al and orthorhombic S₈.", "With spin–orbit coupling a gap in r²SCAN is usually too narrow, so it needn't be nearer the real one than the gap without."], "structure": {"cell": {"a": 6.961, "b": 3.553, "c": 6.133, "beta": 97.28}, "sites": [["Au", "2a", 0, 0, 0], ["Al", "2f", 0.5, 0.2325, 0.25], ["S", "4g", 0.3134, 0.2468, 0.5529]], "relaxed_in": "r²SCAN", "before_relaxation": {"source": "a calculated one from the Alexandria database", "space_group": "P2/c", "cell": {"a": 7.008, "b": 3.58, "c": 6.179, "beta": 97.25}, "sites": [["Au", "2a", 0, 0, 0], ["Al", "2f", 0.5, 0.231, 0.25], ["S", "4g", 0.3143, 0.247, 0.553]]}}, "values": {"formation_energy_eV_per_atom": -0.805, "energy_above_hull_meV_per_atom": 53, "cohesive_energy_eV_per_atom": 4.04, "band_gap_eV": 0.93, "gap_is_direct": false, "least_direct_gap_eV": 1.69, "density_g_per_cm3": 6.36, "volume_Å3_per_atom": 18.81, "magnetic_order": "none", "formation_energy_with_spin_orbit_eV_per_atom": -0.794, "band_gap_with_spin_orbit_eV": 0.8, "least_direct_gap_with_spin_orbit_eV": 1.52, "dimensions_of_bonding": 3, "is_polar": false, "nearest_neighbours_Å": {"Au–S": 2.34, "Al–S": 2.38}, "neighbours": {"Au": "2 S at 2.34 Å (180° apart) [2 more S at 3.44 Å]", "Al": "6 S (2 at 2.38, 2 at 2.40 and 2 at 2.48 Å) [AlS₆ octahedron, angles 84 to 95°]", "S": "1 Au at 2.34 Å and 3 Al (1 at 2.38, 1 at 2.40 and 1 at 2.48 Å)"}, "shortest_distances_of_other_pairs_Å": {"Au–Au": 3.07, "Al–Al": 3.48, "Au–Al": 3.71}, "lowest_mixture_of_other_formulas": [{"formula": "Al2S3", "space_group": "I4_1/amd", "share_of_atoms": 0.625, "formation_energy_eV_per_atom": -1.244, "structure_is_from": "the Materials Project"}, {"formula": "Au2S", "space_group": "Pn-3m", "share_of_atoms": 0.375, "formation_energy_eV_per_atom": -0.112, "structure_is_from": "the Materials Project"}], "energy_above_that_mixture_meV_per_atom": 15}, "notes_on_the_results": {"notes": ["Through its 6 S, Al shares edges with 6 Al. That count leaves out Au.", "The crystal lies 53 meV per atom above another structure of this formula, one from OQMD in space group R-3m. That structure has a formation energy of −0.858 eV per atom and 19.4 Å³ per atom, and is listed with 4 atoms in its primitive cell. On its own mesh of k-points, that structure's gap is 2.2 eV in r²SCAN.", "No moments survive from a start with parallel spins.", "The band gap is indirect, from the zone-boundary point k = (0, 0.5, 0) to Γ. The least direct gap lies at Γ. Here k is in the reciprocal axes of the conventional cell.", "At its size, the gap in r²SCAN is typically 20 to 40% too narrow, by our tests, and can be under half the real one."]}, "run_times": {"relaxation_and_ground_state": ["The learned potential PET-MAD, first guess at the structure, which DFT may not use (8 atoms): 14 s on 4 vCPUs (AMD EPYC).", "Our DFT code, r²SCAN single point, 4 runs (8 atoms): from 10 s (80 k-points) to 21 s (288 k-points) on 4 vCPUs (Intel Xeon), summing to 59 s.", "Our DFT code, r²SCAN relaxation (8 atoms, 120 k-points, 6 steps): 11 s on 16 vCPUs (Intel Xeon).", "Our DFT code, r²SCAN single point with band energies (8 atoms, 150 k-points, bands at 228 k-points): 14 s on 16 vCPUs (Intel Xeon).", "Our DFT code, r²SCAN single point with band energies (8 atoms, 150 k-points, bands at 10 k-points): 13 s on 4 vCPUs (Intel Xeon).", "Our DFT code, r²SCAN+SOC single point with band energies, 2 runs (8 atoms, 80 k-points): 9 s (bands at 13 k-points) and 10 s (with a search for the band edges over many further k-points) on 16 vCPUs (Intel Xeon).", "Together these used 17 vCPU-minutes."]}}